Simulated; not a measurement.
{"formula": "CoNi3Si8", "space_group": "Pm-3m", "property": "dilute substitutional solute", "of": {"solute": "As"}, "method": {"name": "r²SCAN supercell, relaxed in a fixed cell and corrected for its strain", "program": "dft", "known_error": "In pure non-magnetic metals, plain r²SCAN missed 22 measured heats of solution by 0.13 eV on average and up to 0.5, 32 changes of volume by 0.6 Å³ and up to 3.8, with transition metals' the worst, and 18 bindings with a vacancy by 0.07 eV and up to 0.2, and all three heats at saturation were 0.3 to 0.7 eV too high; no compound was checked."}, "notes": ["One atom of As took the place of one of Si or Ni or Co in a supercell of 48 atoms that repeats every 9.3 Å, and the atoms were relaxed in the fixed cell. Each of three unlike sites was calculated.", "No site between the atoms was calculated. Each relaxation kept its starting symmetry, so a lower form with less would have been missed. Zero-point motion and the entropy of vibrations are left out."], "structure": {"cell": {"a": 5.351}, "sites": [["Co", "1a", 0, 0, 0], ["Ni", "3c", 0, 0.5, 0.5], ["Si", "8g", 0.2481, 0.2481, 0.2481]], "relaxed_in": "r²SCAN", "starting_structure": "an ordered model of a disordered alloy, made by putting other elements into a structure from the Materials Project or the Crystallography Open Database and relaxing it with the learned potential PET-OMat"}, "values": {"replaces": "Si", "heat_of_solution_from_its_element_eV": 1.02, "chemical_potential_of_the_replaced_atom_for_that_heat_from_its_element_eV": -0.21, "heat_of_solution_at_saturation_eV": 1.08, "change_of_volume_Å3_per_solute_atom": 6.4, "strongest_binding_with_a_neighbouring_vacancy_that_is_not_rare_at_that_chemical_potential_eV": 0.59, "that_vacancy_is_of": "Si"}, "ground_state": {"method": "r²SCAN", "program": "dft", "energy_above_hull_meV_per_atom": 0, "magnetic_order": "none"}, "notes_on_the_results": {"notes": ["Its heat of solution on Si is 1.02 eV, counted from black As (space group Cmce, not its usual form). That is for the growth of the host that favours the solute most, with a chemical potential, counted from the element at 0 K, of −0.21 eV for Si, in equilibrium with solid CoNiSi₄ from the Materials Project and solid NiSi from the Materials Project. It would be 3.97 eV on Ni and 4.07 eV on Co, in the growth that favours each. So those differences aren't site preferences. In a growth in which the host is poorest in Si, the As prefers the site of Si to that of Ni by 3.37 eV. In a growth in which the host is poorest in Ni, the As prefers the site of Si to that of Ni by 2.74 eV. In a growth in which the host is poorest in Co, the As prefers the site of Si to that of Co by 2.84 eV. At saturation the heat on Si is 1.08 eV, with chemical potentials, counted from the elements at 0 K, of −0.06 eV for As and −0.21 eV for Si, in equilibrium with solid CoNiSi₄ from the Materials Project, solid SiAs₂ from the Materials Project and solid NiSi from the Materials Project. The higher that is, the less dissolves.", "Relaxing moves the nearest atoms: 1 Co by 0.04 Å outwards; 3 Ni by 0.05 Å outwards on average; 6 Si by 0.06 Å outwards on average. By the cell's stress and the host's bulk modulus, each atom of As would swell the crystal by 6.4 Å³, or 50% of a mean atom's volume. For the fixed cell's strain, 0.02 eV has been taken off its energy there. No moment was put on the solute.", "Its binding energy with a vacancy of Si at 2.65 Å is 0.59 eV, so they attract. There the As, which is on Si, moves 0.13 Å towards the empty site. With other neighbours it is 0.59 eV for Si at 2.70 Å, 0.44 eV for Co at 2.30 Å and 0.36 eV for Ni at 2.32 Å. Each is counted from the solute and the vacancy in cells of their own, with every cell corrected for its strain. A lone vacancy takes 1.17 eV on Si, 2.08 eV on Ni and 2.56 eV on Co, in the growth for which the heat of solution is given. A kind that takes over 0.3 eV more than the cheapest is rare, and its binding doesn't count."]}, "run_times": {"this_property": ["Choice of a supercell: 2 s on 16 vCPUs (AMD EPYC).", "r²SCAN single point, 3 runs (12 atoms, 1,372 k-points): 10 to 15 s each on 4 vCPUs (AMD EPYC), summing to 39 s.", "r²SCAN single point, 20 runs: from 14 s (47 atoms, 3×3×3 k-mesh, spin-polarised) to 3.5 min (47 atoms, 7×7×7 k-mesh) on 16 vCPUs (AMD EPYC), summing to 24 min.", "r²SCAN relaxation in a fixed cell, 20 runs (3×3×3 k-mesh): from 12 s to 68 s (both of those: 47 atoms, 5 steps) on 16 vCPUs, summing to 8.8 min.", "Together these used 8.7 vCPU-hours.", "Its runs, timed or not, include those on the perfect crystal, but not any shared ones behind its elements' energies and its competing phases."]}}